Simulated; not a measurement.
{"formula": "Sr2MgPt2", "space_group": "Immm", "property": "relaxed structure and formation energy", "method": {"name": "r²SCAN", "program": "our DFT code", "known_error": "On alloys and other crystals with few anions or none in our tests, it missed measured formation enthalpies by 0.05 eV per atom and volumes by 1.5% on average. Its competing phases and elements may have used any of our builds. Put on one zero, their energies agreed within 0.13 meV per atom in nine of ten, but about one magnetic run in fifty ended in another state."}, "notes": ["A learned potential took the relaxation's first steps, and DFT finished it. No distortion of lower symmetry was looked for, except any that an order of spins or orbitals brings, so the crystal may be unstable against one.", "The values with spin–orbit coupling rest on a further run, with no atom moved. All the others leave it out. In our tests on six compounds, our DFT code and VASP differed by 0.01 eV per atom on average in the coupling's effect on the formation energy.", "The hull is built from a list of measured and predicted phases of these elements, in the same method. Most of those were relaxed by a learned potential and then loosely by DFT, which in a few left the potential's cell as it was.", "In our tests the cohesive energies of 22 transition metals missed by 0.4 eV per atom on average, and a compound carries its elements' errors in proportion.", "The states at the Fermi level are averaged over about 0.1 eV.", "The formation energy is relative to fcc Sr (ferromagnetic in r²SCAN, unlike the real metal; the moments lower that metal by about 8 meV per Sr atom), hcp Mg and fcc Pt.", "Our list of phases has no other structure of this formula, so none was compared."], "structure": {"cell": {"a": 4.398, "b": 5.962, "c": 9.411}, "sites": [["Sr", "4i", 0, 0, 0.3019], ["Mg", "2b", 0, 0.5, 0.5], ["Pt", "4g", 0, 0.2642, 0]], "relaxed_in": "r²SCAN", "before_relaxation": {"source": "a calculated one, made by putting other elements into a structure from the Materials Project or the Crystallography Open Database and relaxing it with the learned potential PET-OMat", "space_group": "Immm", "cell": {"a": 4.466, "b": 5.914, "c": 9.527}, "sites": [["Sr", "4i", 0, 0, 0.3022], ["Mg", "2b", 0, 0.5, 0.5], ["Pt", "4g", 0, 0.2627, 0]]}}, "values": {"formation_energy_eV_per_atom": -0.83, "energy_above_hull_meV_per_atom": 10, "cohesive_energy_eV_per_atom": 4.16, "band_gap_eV": 0.0, "states_at_fermi_level_per_eV_per_atom": 0.44, "unenhanced_sommerfeld_coefficient_mJ_per_K2_per_mol_of_atoms": 1.03, "density_g_per_cm3": 7.94, "volume_Å3_per_atom": 24.67, "magnetic_order": "none", "formation_energy_with_spin_orbit_eV_per_atom": -0.792, "band_gap_with_spin_orbit_eV": 0.0, "states_at_fermi_level_with_spin_orbit_per_eV_per_atom": 0.45, "dimensions_of_bonding": 3, "is_polar": false, "nearest_neighbours_Å": {"Mg–Pt": 2.7, "Sr–Pt": 3.21}, "neighbours": {"Sr": "6 Pt (4 at 3.21 and 2 at 3.25 Å), 4 Mg (2 at 3.52 and 2 at 3.59 Å) and 5 Sr (1 at 3.73 and 4 at 3.83 Å)", "Mg": "4 Pt at 2.70 Å and 8 Sr (4 at 3.52 and 4 at 3.59 Å) [icosahedron]", "Pt": "2 Mg at 2.70 Å, 2 Pt at 2.81 and 3.15 Å and 6 Sr (4 at 3.21 and 2 at 3.25 Å)"}, "lowest_mixture_of_other_formulas": [{"formula": "SrMgPt", "space_group": "P4/nmm", "share_of_atoms": 0.6, "formation_energy_eV_per_atom": -0.798, "structure_is_from": "OQMD"}, {"formula": "SrPt", "space_group": "P6_3/mmc", "share_of_atoms": 0.4, "formation_energy_eV_per_atom": -0.902, "structure_is_by_analogy": true}], "energy_above_that_mixture_meV_per_atom": 10}, "notes_on_the_results": {"notes": ["The relaxed crystal is itself among the listed phases, one built by analogy with a form of Ca₂MgPt₂.", "No lower state came from starting with parallel spins."]}, "run_times": {"relaxation_and_ground_state": ["The learned potential PET-MAD, first guess at the structure, which DFT may not use (5 atoms): 7 s on 4 vCPUs (AMD EPYC).", "Our DFT code, r²SCAN single point, 5 runs (5 atoms): from 8 s (72 k-points, spin-polarised) to 14 s (800 k-points) on 4 vCPUs (AMD EPYC), summing to 52 s.", "Our DFT code, r²SCAN relaxation (5 atoms, 320 k-points, 4 steps): 16 s on 4 vCPUs (AMD EPYC).", "Our DFT code, r²SCAN relaxation (5 atoms, 800 k-points, 4 steps): 11 s on 16 vCPUs (AMD EPYC).", "Our DFT code, r²SCAN single point with band energies (5 atoms, 432 k-points, bands at 322 k-points): 8 s on 16 vCPUs (AMD EPYC).", "Our DFT code, r²SCAN single point with density of states (5 atoms, 135 k-points, 1,080-point k-mesh for the density of states): 9 s on 4 vCPUs (AMD EPYC).", "Our DFT code, r²SCAN+SOC single point with density of states (5 atoms, 135 k-points, 1,080-point k-mesh for the density of states): 14 s on 16 vCPUs (AMD EPYC).", "Together these used 14 vCPU-minutes."]}}